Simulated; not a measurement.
{"step": "Hf(N(CH3)2)2Cp(NH)* → Hf(HN(CH3)2)(N(CH3)2)CpN*", "abbreviations": {"Cp": "cyclopentadienyl, C5H5"}, "face": "HfN(100)", "about": "Part of a network of reactions for the thermal atomic layer deposition of HfN on itself. The slab was cut from the crystal at rev-vdW-DF2's lattice (a = 4.529 Å), and is 6.9 Å thick, with its lowest 50% of atoms held and Hf and N outermost. In rev-vdW-DF2 it had the lowest surface energy of 6 endings with the film's own formula, of 6 low-index faces that aren't polar, each in its smallest cell. In rev-vdW-DF2's tests of this slab with Cl, CO and an adatom, a finer k-mesh than the energies' moved an energy of adsorption by up to 0.02 eV (1.1%), a wider cell (where the site was the same) by 0.01 eV (0.6%), and more held layers by 0.07 eV (3.0%), where the percentages are of those energies' mean size. Its low work function can bring the program's warning of density in the vacuum, but 7.5 Å more vacuum moved the energies of NH₃, NH₂ and Br by at most 0.001 eV (0.1% of their binding). Vibrations are taken on a rigid slab, so by the reduced mass the stretch of a bond to one of its N, other than H's, can be a quarter or more too low.", "method": "Plane-wave PAW DFT in our DFT code. rev-vdW-DF2 made the structures and vibrations, from starts that learned potentials proposed, and r²SCAN+rVV10, optB88-vdW and RPBE are single points on those structures. optB88-vdW is close kin to rev-vdW-DF2, so their agreement shows little, and RPBE has no dispersion, so it binds large fragments too weakly. A star marks what is adsorbed. Each fragment is alone in its cell on a clean face, where a film that grows is crowded and rough. Energies are electronic, with no zero-point energy unless they say so. The slab is Hf60N60, with its lowest 60 atoms held, in a cell of 1.54 nm² by 27.5 Å, with a dipole correction. Its k-mesh is 2×2 shifted for structures and 3×3 shifted for energies, which are extrapolated from a Gaussian smearing of 0.2 eV. Each energy had a search for lower electronic states. rev-vdW-DF2's also tested for a magnet, and the other methods have spin only where it found one. Wavenumbers are with the slab held still, so by the reduced mass the stretch of a bond to one of its atoms is too low, by up to about half where that atom is much the lighter. Reactants and products are each at their lowest found, and apart, from runs that aren't among those timed here. Atoms count as bonded within 1.22 times the sum of their covalent radii plus 0.1 Å, and hollows of different stacking aren't told apart.", "search": "The learned potential PET-MAD began 18 scans and 40 guesses with the bonds half made, and refined the lowest, which it also tried at 24 other places. Another learned potential climbed from 32 copies of the lowest tops. A second search began from a low pose of Hf(N(CH3)2)2Cp(NH)* that DFT had relaxed. DFT tried 3 of the lowest paths, and a lower one may exist. Moves between sites and conformers are taken to be faster than the step. One calculator jumped between all these structures, which is the likely cause of any warning on its trajectory's energy.", "known_errors": ["Against 15 barriers of small molecules on Ru, Rh, Ir and NiAl, derived from measurements (three are those of functionals that match molecular beams, one of them RPBE), the mean absolute error was 0.41 eV (46% of the mean size) in rev-vdW-DF2, 0.50 (55%) in r²SCAN+rVV10, 0.35 (39%) in optB88-vdW and 0.16 (18%) in RPBE. On average rev-vdW-DF2 put the 7 from the gas 0.56 eV (77%) too low, the 5 splittings on the surface 0.29 eV (31%) too low and the 3 recombinations 0.28 eV (22%) too high. In rev-vdW-DF2, 29 differences between them of over 0.2 eV (0.87 on average) were 58% off, and 86% had the right sign. So rev-vdW-DF2 missed our pass mark (0.2 eV and 25%, with differences under 50% off and 85% right in sign). RPBE met it. Trends between faces are barely tested. No measured case had a halogen, a precursor or a large ligand, or was on Mo or a silicide.", "In all 26 whole reactions that were checked against tabulated enthalpies (of metal halides, carbonyls and RuO₄), all four methods put the way from the gaseous precursor to the film too far uphill, by a mean 1.6 to 1.9 eV a molecule (47% to 57% of the mean size). Their spread doesn't show this error, and how it's shared among the steps is unknown.", "A random 162 steps were searched again on PET-MAD alone, about three times as hard and from another seed. In rev-vdW-DF2 its top was over 0.1 eV lower (about 14% of a typical barrier) in 24, and that much higher in 11. Only 10 of the lower ones were converged saddles that lead to the products, and those were at most 0.5 eV lower.", "As a test of the program alone, VASP made r²SCAN+rVV10 single points on the same structures for 1099 steps of smaller fragments without spin. Its barriers differed from our DFT code's by a mean 0.004 eV (0.6% of their mean size), and by at most 0.03."], "outcome": "The top is a saddle that was converged on DFT's forces, with a negative curvature along its mode. DFT relaxations from its two sides gave the structures before and after it. Those could stop at 0.05 eV/Å, so either may be a shelf and no true minimum.", "top_above_the_reactants_eV": {"rev-vdW-DF2": 2.37, "r²SCAN+rVV10": 2.56, "optB88-vdW": 2.46, "RPBE": 1.97, "range": "0.59 eV, 25% of their mean size (0.19 eV without RPBE)"}, "reaction_energy_eV": {"rev-vdW-DF2": 1.02, "r²SCAN+rVV10": 0.76, "optB88-vdW": 1.03, "RPBE": 0.97, "range": "0.27 eV, 29% of their mean size (0.27 eV without RPBE)", "signs": "agree"}, "rates": {"about": "By transition-state theory, at kT/h over the highest in free energy of the top and the two sides, with no tunnelling, diffusion or count of equivalent paths. Where two fragments meet, a constant is per site, and is to be multiplied by both coverages. The adsorbate's atoms vibrate harmonically on a rigid slab, with imaginary modes and those under 50 cm⁻¹ raised to that, which understates the entropy of what is loosely bound.", "°C": [200, 300, 400], "forward": {"rev-vdW-DF2_zero_point_change_to_the_top_eV": -0.14, "rev-vdW-DF2_prefactor_over_the_top_at_300_°C_per_s": "8.4e+13", "log10_rate_constant_per_s": {"rev-vdW-DF2": [-9.9, -5.6, -2.7], "r²SCAN+rVV10": [-11.8, -7.3, -4.1], "optB88-vdW": [-10.8, -6.5, -3.4], "RPBE": [-5.5, -2.1, 0.3], "range": [6.3, 5.2, 4.4], "range_without_RPBE": [1.9, 1.7, 1.4]}}, "backward": {"rev-vdW-DF2_zero_point_change_to_the_top_eV": -0.05, "rev-vdW-DF2_prefactor_over_the_top_at_300_°C_per_s": "4.4e+13", "log10_rate_constant_per_s": {"rev-vdW-DF2": [-0.3, 2.2, 3.9], "r²SCAN+rVV10": [-5.0, -1.7, 0.6], "optB88-vdW": [-1.2, 1.5, 3.3], "RPBE": [3.5, 5.3, 6.6], "range": [8.5, 7.0, 6.0], "range_without_RPBE": [4.7, 3.9, 3.3]}}}, "in_rev-vdW-DF2": {"apart": {"Hf(N(CH3)2)2Cp(NH)*": "Hf to 4 Hf and 1 N; N to 1 Hf (×3)", "Hf(HN(CH3)2)(N(CH3)2)CpN*": "Hf to 4 Hf and 1 N; N to 1 Hf (×2); C to 1 Hf (×2); C to 2 Hf (×3)"}, "along_the_path": {"before": {"eV_against_the_top_on_the_structures_mesh": -1.21, "parting_N30–H31_Å": 1.03, "forming_N6–H31_Å": 3.3, "bonded": "Hf to 2 Hf; N to 1 Hf (×2)"}, "top": {"eV_against_the_top_on_the_structures_mesh": 0.0, "parting_N30–H31_Å": 1.21, "forming_N6–H31_Å": 1.4, "bonded": "Hf to 4 Hf and 1 N; N to 1 Hf (×2); C to 1 Hf; H to 1 Hf"}, "after": {"eV_against_the_top_on_the_structures_mesh": -1.24, "parting_N30–H31_Å": 1.98, "forming_N6–H31_Å": 1.04, "bonded": "Hf to 4 Hf and 1 N; N to 1 Hf (×2)"}}, "at_the_top": {"bonds_to_the_slab_Å": {"Hf1–N(s)": [2.4], "Hf1–Hf(s)": [3.14, 3.25, 3.63, 3.63], "N15–Hf(s)": [2.31], "C24–Hf(s)": [2.77], "H25–Hf(s)": [2.33], "N30–Hf(s)": [1.98]}, "own_bonds_Å": {"Hf1–N6": 2.58, "C2–N6": 1.46, "N6–C7": 1.45, "Hf1–N15": 2.27, "C11–N15": 1.47, "N15–C16": 1.47, "Hf1–C20": 2.48, "Hf1–C22": 2.49, "C20–C22": 1.42, "Hf1–C24": 2.62, "C22–C24": 1.45, "Hf1–C26": 2.71, "C24–C26": 1.43, "Hf1–C28": 2.61, "C20–C28": 1.43, "C26–C28": 1.4, "Hf1–N30": 1.99, "Hf1–H31": 2.23, "N30–H31": 1.21}, "bader_charge_e": -1.02, "bader_charges_e": {"Hf1": 2.08, "C2": 0.34, "N6": -1.1, "C7": 0.35, "C11": 0.29, "N15": -1.21, "C16": 0.31, "C20": -0.17, "C22": -0.24, "C24": -0.28, "C26": -0.11, "C28": -0.12, "N30": -1.51}, "work_function_eV": {"clean": 2.87, "with_it": 3.08}, "d_band_centre_of_the_bonded_atoms_when_clean_eV": 1.44, "largest_move_of_a_slab_atom_Å": 0.32, "wavenumbers_cm-1": "988i 41 48 63 72 90 100 119 126 129 156 167 179 202 216 223 230 243 248 260 269 276 310 336 362 371 432 484 510 577 586 591 740 770 776 780 793 820 868 883 907 924 942 1000 1020 1032 1042 1057 1062 1065 1096 1107 1111 1116 1121 1190 1203 1211 1292 1317 1354 1360 1380 1388 1396 1409 1412 1421 1425 1437 1439 1446 1453 1460 1465 1524 2737 2805 2813 2826 2849 2857 2886 2936 2937 2994 3011 3030 3031 3035 3142 3145 3167", "structure_Å": "Hf1 0.00 0.00 2.51; C2 0.13 2.83 4.74; H3 -0.80 2.90 5.35; H4 -0.05 3.32 3.77; H5 0.89 3.44 5.26; N6 0.60 1.46 4.54; C7 1.16 1.02 5.81; H8 0.39 0.90 6.61; H9 1.89 1.76 6.20; H10 1.69 0.07 5.72; C11 -2.27 2.29 2.76; H12 -3.24 2.68 2.38; H13 -1.45 2.94 2.40; H14 -2.30 2.36 3.86; N15 -2.07 0.91 2.30; C16 -3.20 0.14 2.81; H17 -3.25 0.16 3.92; H18 -4.17 0.59 2.46; H19 -3.17 -0.90 2.47; C20 1.14 -1.64 3.97; H21 2.10 -1.31 4.35; C22 0.94 -2.30 2.73; H23 1.72 -2.77 2.13; C24 -0.48 -2.57 2.61; H25 -0.93 -3.37 1.99; C26 -1.10 -2.11 3.80; H27 -2.16 -2.19 4.04; C28 -0.12 -1.52 4.62; H29 -0.31 -1.05 5.58; N30 1.32 1.46 2.15; H31 1.31 1.59 3.35; Hf(s) -1.88 0.82 -0.01; Hf(s) 1.31 1.65 0.18; Hf(s) -1.09 -2.30 -0.07; Hf(s) 2.04 -1.52 -0.09; N(s) 0.09 -0.32 0.13"}}, "notes": ["Past the top further bonds part, to give Hf(N(CH3)2)CpN* + HN(CH3)2*, so the path doesn't end at the equation's products, and any backward rate follows only from detailed balance."], "run_times": ["a search for a fragment's poses with the learned potential PET-MAD (151 atoms): 1,098 s on 16 vCPUs (Intel Xeon).", "a search for a step's saddles with the learned potential PET-MAD, 2 runs (151 atoms): 2,000 to 3,311 s each on 16 vCPUs (Intel Xeon).", "rev-vdW-DF2 search for a saddle and its ends in our DFT code, with the learned potential PET-MAD choosing the steps, 3 runs (151 atoms): 2,857 to 6,027 s each on 16 vCPUs (AMD EPYC, Intel Xeon).", "rev-vdW-DF2 relaxation of a slab in our DFT code (120 atoms): 125 s on 16 vCPUs (AMD EPYC).", "a run of our DFT code that needed more memory, 2 runs (120 to 151 atoms): 256 to 345 s each on 16 vCPUs (AMD EPYC).", "rev-vdW-DF2 single point on a slab in our DFT code, with a search for lower electronic states, 2 runs (120 to 151 atoms): 803 to 1,102 s each on 32 vCPUs (Intel Xeon).", "r²SCAN+rVV10 single point on a slab in our DFT code, with a search for lower electronic states, 2 runs (120 to 151 atoms): 994 to 1,317 s each on 16 vCPUs (Intel Xeon).", "optB88-vdW single point on a slab in our DFT code, with a search for lower electronic states, 2 runs (120 to 151 atoms): 224 to 323 s each on 16 vCPUs (AMD EPYC, Intel Xeon).", "RPBE single point on a slab in our DFT code, with a search for lower electronic states, 2 runs (120 to 151 atoms): 226 to 239 s each on 16 vCPUs (Intel Xeon).", "rev-vdW-DF2 single point on a slab in our DFT code, with a search for lower electronic states (120 atoms): 122 s on 16 vCPUs (AMD EPYC).", "searches for saddles and their ends with a learned potential, and not DFT (151 atoms): 34 s on one shared H100.", "rev-vdW-DF2 force constants of an adsorbate by finite differences in our DFT code, 6 runs (151 atoms): 1,359 to 3,764 s each on 16 vCPUs (AMD EPYC, Intel Xeon)."]}